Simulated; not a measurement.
{"formula": "RbSr3Br7", "space_group": "C2/m", "property": "electric field gradients and quadrupole couplings", "method": {"name": "r²SCAN+rVV10", "program": "dft", "known_error": "In our tests on 74 crystals, 83 quadrupole couplings of various elements lay typically 10% from the measured ones, and within 25% four times in five, though small ones can be far off."}, "notes": ["The gradients are for atoms at rest. Vzz is the tensor's principal value of largest size. A coupling is the size of eQVzz/h, for the isotope's tabulated quadrupole moment Q (Stone, IAEA, INDC(NDS)-0833, 2021). A site's number counts its element's sites in the structure's order.", "The remaining notes are on the crystal's structure and ground state.", "The gap of a halide in r²SCAN+rVV10 is typically 25 to 35% too narrow, by our tests."], "values": {"sites": {"Rb": {"Vzz_1e21_V_per_m2": -4.76, "asymmetry": 0.27, "isotope": "87Rb", "quadrupole_coupling_size_MHz": 15.4, "highest_NQR_line_MHz": 7.78}, "Sr1": {"Vzz_1e21_V_per_m2": 3.44, "asymmetry": 0.67, "isotope": "87Sr", "quadrupole_coupling_size_MHz": 25.3, "highest_NQR_line_MHz": 4.07}, "Sr2": {"Vzz_1e21_V_per_m2": 2.95, "asymmetry": 0.42, "isotope": "87Sr", "quadrupole_coupling_size_MHz": 21.7, "highest_NQR_line_MHz": 3.57}, "Br1": {"Vzz_1e21_V_per_m2": -12.0, "asymmetry": 0.51, "Vzz_axis": "at 90° to its shortest bond (to Sr)", "isotope": "79Br", "quadrupole_coupling_size_MHz": 89.2, "highest_NQR_line_MHz": 46.5}, "Br2": {"Vzz_1e21_V_per_m2": -3.26, "asymmetry": 0.2, "Vzz_axis": "at 64° to its shortest bond (to Sr)", "isotope": "79Br", "quadrupole_coupling_size_MHz": 24.3, "highest_NQR_line_MHz": 12.2}, "Br3": {"Vzz_1e21_V_per_m2": -6.58, "asymmetry": 0.28, "Vzz_axis": "at 72° to its shortest bond (to Sr)", "isotope": "79Br", "quadrupole_coupling_size_MHz": 49.1, "highest_NQR_line_MHz": 24.9}}}, "structure": {"cell": {"a": 9.608, "b": 11.177, "c": 7.527, "beta": 108.59}, "sites": [["Rb", "2a", 0, 0, 0], ["Sr", "2b", 0, 0.5, 0], ["Sr", "4h", 0, 0.271, 0.5], ["Br", "2c", 0, 0, 0.5], ["Br", "4i", 0.3476, 0, 0.2871], ["Br", "8j", 0.1756, 0.2924, 0.2244]], "relaxed_in": "r²SCAN+rVV10", "starting_structure": "a calculated one from the Alexandria database"}, "ground_state": {"method": "r²SCAN+rVV10", "program": "dft", "energy_above_hull_meV_per_atom": 58, "magnetic_order": "none"}, "notes_on_the_results": {"notes": ["By Löwdin's projections, Br1's p orbital along the axis of Vzz holds 1.90 electrons, and the two across it 1.82 each on average; Br2's p orbital along the axis of Vzz holds 1.85 electrons, and the two across it 1.81 each on average; Br3's p orbital along the axis of Vzz holds 1.87 electrons, and the two across it 1.81 each on average. These counts move charge from anions to cations, so they compare only between sites with like neighbours, and to about 0.03 electron. In our tests an imbalance of under 0.2 electron followed the gradient poorly."]}, "run_times": {"this_property": ["r²SCAN+rVV10 single point with electric field gradients (11 atoms, 96 k-points): 9 s on 16 vCPUs (Intel Xeon).", "r²SCAN+rVV10 single point (11 atoms, 96 k-points): 10 s on 16 vCPUs (Intel Xeon).", "Together these used 5.1 vCPU-minutes."]}}